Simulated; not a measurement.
{"formula": "NaAlSiO4", "space_group": "P2_13", "property": "Seebeck coefficient against doping and temperature", "of": {"carriers": "holes"}, "method": {"name": "Boltzmann equation at a constant relaxation time, on HSE06's bands with spin–orbit coupling, as our own script fitted them to its levels and r²SCAN's", "program": "The DFT code and BoltzTraP2 26.3.1", "known_error": "In our only tests with gaps over 1 eV in r²SCAN, on three oxides and TiCoSb, whose gaps reach 2.2 eV, it fell short of all 14 measured coefficients, typically by a third."}, "notes": ["BoltzTraP2 interpolated the bands from 24 k-points that symmetry leaves distinct, and misses further points near the edges by about 4 meV.", "Each mass is that of one parabolic band with as many holes and the same conductivity or Seebeck coefficient.", "While one sign of carrier conducts, the coefficient depends on how the relaxation time changes with energy, and not on its length. The second set of values has scattering in proportion to the density of states, which in doped crystals missed measurements by more, nearly always falling short, and sometimes had the wrong sign.", "Doping only moves the Fermi level in the static crystal's bands, which is crude at 10²¹ per cm³. Phonon drag and polarons are left out, and whether the crystal can be so doped or so heated isn't calculated.", "The remaining notes are on the crystal's structure and ground state.", "A real form can lie above another if it is made at high pressure or temperature. DFT can also misrank two forms, as r²SCAN puts rutile above anatase, and hcp Co above bcc.", "The gap in r²SCAN is typically 20 to 30% too narrow, by our tests."], "caution": "Some of these results are doubtful; see the notes after them.", "structure": {"cell": {"a": 7.335}, "sites": [["Na", "4a", 0.2732, 0.2732, 0.2732], ["Al", "4a", 0.7843, 0.7843, 0.7843], ["Si", "4a", 0.5226, 0.5226, 0.5226], ["O", "4a", 0.6486, 0.6486, 0.6486], ["O", "12b", 0.0277, 0.372, 0.8343]], "relaxed_in": "r²SCAN", "starting_structure": "a calculated one from the Materials Project"}, "values": {"net_doping_per_cm3": [1e+18, 1e+19, 1e+20, 1e+21], "seebeck_coefficient_microvolt_per_K": {"300 K": [827, 628, 430, 234], "600 K": [872, 673, 474, 275], "900 K": [887, 689, 490, 290]}, "seebeck_coefficient_with_scattering_by_density_of_states_microvolt_per_K": {"300 K": [814, 615, 419, 239], "600 K": [890, 692, 493, 295], "900 K": [899, 701, 502, 302]}, "conductivity_over_relaxation_time_1e18_per_ohm_m_s": {"300 K": [0.0021, 0.021, 0.21, 2.0], "600 K": [0.0016, 0.016, 0.16, 1.6], "900 K": [0.0013, 0.013, 0.13, 1.3]}, "fermi_level_below_the_valence_band_top_eV": {"300 K": [-0.19, -0.13, -0.07, -0.01], "600 K": [-0.43, -0.31, -0.19, -0.07], "900 K": [-0.68, -0.5, -0.32, -0.14]}, "conductivity_mass_in_electron_masses": {"300 K": [13, 13, 13, 14], "600 K": [18, 18, 18, 18], "900 K": [21, 21, 21, 21]}, "seebeck_mass_in_electron_masses": {"300 K": [13, 13, 13, 13], "600 K": [9.3, 9.3, 9.3, 9.0], "900 K": [7.0, 7.0, 7.0, 6.8]}, "highest_power_factor_over_relaxation_time_1e10_W_per_m_K2_s": {"300 K": 11, "600 K": 12, "900 K": 11}, "doping_at_that_power_factor_per_cm3": {"300 K": 1e+21, "600 K": 1e+21, "900 K": 1e+21}, "seebeck_coefficient_at_that_power_factor_microvolt_per_K": {"300 K": 234, "600 K": 275, "900 K": 290}, "gap_of_these_bands_eV": 6.31}, "ground_state": {"method": "r²SCAN", "program": "dft", "energy_above_hull_meV_per_atom": 18, "magnetic_order": "none"}, "notes_on_the_results": {"notes": ["The holes are so heavy that they may hop rather than move in bands, which the calculation assumes.", "The bands are r²SCAN's, corrected by a fit to HSE06's own levels at 27 k-points. Near the edges the fit misses a point that is left out of it by about 1 meV, on average.", "The bands have a gap of 6.31 eV, against a gap of 5.18 eV in r²SCAN with spin–orbit coupling.", "Within 0.3 eV of their top, the valence bands have maxima at R (one valley, shared by 2 bands), at R (one valley, shared by 2 bands, 0.02 eV lower), at Γ (one valley, 0.04 eV lower), at Γ (one valley, 0.06 eV lower) and further off at other points. Valleys with a barrier of under 15 meV between them count as one.", "The highest power factor is sought among the dopings of 10¹⁷ to 10²¹ per cm³ that give the coefficient the carriers' own sign, and leave the Fermi level within 0.5 eV of the gap. At 300, 600 and 900 K it is still rising at one of those limits.", "The remaining notes are on the crystal's structure and ground state.", "The crystal lies 18 meV per atom above another structure of this formula, a measured one (COD 2100988) in space group Pca2_1."]}, "run_times": {"this_property": ["r²SCAN+SOC single point with band energies, 4 runs (28 atoms, 3×3×3 k-mesh): from 8 s (bands at 3 k-points) to 47 s (bands at 42 k-points) on 16 vCPUs (Intel Xeon), summing to 1.9 min.", "Gaussian-process model of a hybrid's correction to the bands, 3 runs: 1 to 2 s each on 4 vCPUs (AMD EPYC), summing to 4 s.", "HSE06+SOC single point with band energies, 4 runs (28 atoms, 3×3×3 k-mesh, light settings): from 2.7 min to 3.9 min (both of those: bands at 6 k-points) on 32 vCPUs (Intel Xeon), summing to 13 min.", "BoltzTraP2, band interpolation and Boltzmann transport (28 atoms, 28 bands, 24 irreducible k-points): 5 s on 4 vCPUs (AMD EPYC).", "BoltzTraP2, band interpolation and search for valleys (28 atoms, 28 bands, 24 irreducible k-points): 2 s on 4 vCPUs (AMD EPYC).", "Together these used 7.5 vCPU-hours."]}}